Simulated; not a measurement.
{"material": "amorphous SiO₂/largely crystalline HfO₂ with an oxide layer of 50% La and 50% Sc", "family": "dipole layers between amorphous silica and largely crystalline hafnia", "design": {"dopant": "La", "codopant": "Sc", "share": 50}, "added_cations_1e14_per_cm2": {"La": 3.63, "Sc": 3.63}, "method": "Learned potentials made this structure. NEP89 quenched the two films, and PET-MAD relaxed them, and then, with every mass set to 25 u, melted the middle of the stack at 5000 K, held it at 3200 K for 4.5 ps, cooled it to 1400 K in 9 ps and then to 100 K, and relaxed it. r²SCAN at 500 eV (PAW, Γ point, dipole correction) then relaxed it for up to 12 steps, towards 0.12 eV/Å. Atoms tagged 0 stayed where the potentials put them, and those tagged 2 moved as one body. The undoped stacks' and crystalline oxides' values were calculated beforehand in the DFT code, with the same PAW files. A threshold shift is the vacuum step of a blank, which is the same stack with a layer of HfO₂, less this stack's.", "check_against_measurements": "This method missed its check: for six elements, differences between mean shifts were 0.32 V off, where 0.25 was allowed and predicting no change gives 0.44. That supports a large change's direction, and not its size. The other quantities are unchecked. Measured with Sc alone, in other stacks: −0.05 V for a whole film of its oxide, with fixed charge taken out (Adachi et al., ECS Transactions 11(4), 157, 2007).", "limits": "There is no silicon channel, gate metal or fixed charge, and the layer was put at the interface by hand. The potentials have no explicit long-range electrostatics. PET-MAD's energies favour large dipoles more than r²SCAN's do, so it probably exaggerates differences between layers. The slab's free faces can set its gap. The melt's height is fixed by an assumed volume for each oxide, which the added thickness mostly repeats.", "note": "This is one small glass. Its step scatters from glass to glass by 0.6 to 1.2 V, depending on the layer, so only the mean of many is a prediction. A state's shares are as the DFT code divides it among the atoms, and another division would give other shares.", "zero_of_the_shifts": "The blank only adds HfO₂ to HfO₂, which should shift nothing, yet its vacuum step lies 0.26 ± 0.05 V from that of the stack with no layer, for an unknown cause. So the zero of these shifts is unsure by about that much, and those from the blank were mostly more negative than the measured ones.", "threshold_shift_of_all_cells_V": {"mean": -0.437, "standard_error": 0.065, "cells": 128, "mean_from_the_stack_with_no_layer": -0.172}, "r2SCAN": {"vacuum_step_hafnia_less_silica_eV": -0.782, "slab_gap_eV": 4.034, "highest_filled_state_shares": {"Si": 0.0, "O": 0.95, "Hf": 0.03, "La": 0.01, "Sc": 0.01}, "lowest_empty_state_shares": {"Si": 0.0, "O": 0.18, "Hf": 0.11, "La": 0.7, "Sc": 0.01}, "threshold_shift_V": -1.013, "largest_force_left_eV_per_angstrom": 0.351, "dopants": {"La": {"effective_coordination_number": 5.7, "oxygen_bond_angstrom": 2.461, "share_of_its_oxygens_on_Si": 0.57, "share_of_its_oxygens_on_Hf": 0.52}, "Sc": {"effective_coordination_number": 5.04, "oxygen_bond_angstrom": 2.098, "share_of_its_oxygens_on_Si": 0.55, "share_of_its_oxygens_on_Hf": 0.55}}, "Si_O_Si_bridges": 39, "oxygens_on_one_Si": 18, "O_O_bonds": 0}, "structure_from_the_learned_potentials": {"cell_angstrom": [10.5, 10.5, 29.0], "elements": "Si O O Si O O Si O O O O O O O O O O O Si Si O Si O O O O Si Si O O Si O O Si Si O Si O Si Si O O O O Si Si O O O O O O O Si Si O O O Si Si Si O O Si O O O Si O O O Si O O O O Hf O O O O Hf O O O O Hf O O O O O O Hf O Hf O O Hf O O O O Hf Hf Hf Hf Hf O Hf Hf Hf Hf O Hf Hf Hf O Hf O O O O Hf O Hf O O O O O O O O O O Hf O O Hf O Hf O O O O O La La O O Sc O Sc Sc La Sc O O La O O O O", "tags": "00100110100011011001000010011011101100100111100001101101110010010111010111121121111211222212122221221222112121112122112211122111221212221122211211111111111111111111", "positions_angstrom": [[9.808, 4.388, 6.018], [6.827, 3.411, 7.811], [8.984, 7.347, 12.1], [0.954, 9.727, 6.465], [6.502, 7.398, 5.469], [4.992, 6.704, 9.843], [2.968, 4.497, 9.18], [2.878, 5.903, 8.373], [8.495, 7.738, 9.786], [0.759, 0.532, 5.479], [5.803, 4.938, 6.021], [9.678, 7.114, 7.473], [6.086, 6.428, 16.036], [3.783, 1.154, 11.622], [9.866, 4.404, 7.632], [3.021, 8.223, 9.455], [9.645, 3.078, 9.98], [4.779, 7.23, 7.306], [6.358, 0.833, 6.453], [9.964, 1.637, 10.66], [8.28, 4.0, 5.623], [10.03, 7.358, 5.91], [0.396, 3.266, 5.525], [7.738, 0.859, 7.352], [6.122, 4.436, 10.25], [0.888, 8.255, 5.784], [6.811, 3.658, 6.215], [9.732, 7.052, 10.728], [2.166, 9.786, 11.334], [4.859, 0.7, 7.169], [10.362, 4.268, 9.172], [2.674, 7.449, 12.219], [2.522, 4.037, 15.955], [3.263, 0.778, 7.603], [5.813, 3.31, 9.118], [3.439, 4.78, 10.737], [3.914, 7.117, 8.649], [10.159, 9.804, 7.487], [5.491, 1.06, 11.314], [6.037, 6.415, 6.664], [4.265, 3.652, 8.63], [0.548, 5.506, 14.017], [5.83, 1.897, 9.926], [1.472, 3.923, 9.157], [4.586, 6.759, 16.639], [0.844, 1.93, 6.33], [7.196, 6.24, 7.823], [6.655, 10.052, 5.472], [10.175, 5.834, 5.343], [1.126, 1.529, 10.73], [9.978, 5.589, 10.049], [2.39, 1.992, 6.893], [0.634, 7.825, 10.509], [2.518, 0.734, 10.656], [7.415, 8.677, 5.866], [5.98, 1.81, 12.67], [8.318, 5.337, 14.516], [3.151, 0.818, 9.194], [9.21, 0.554, 7.999], [8.287, 7.394, 8.241], [6.543, 9.098, 14.349], [6.299, 2.237, 5.608], [8.869, 8.301, 5.222], [2.169, 8.184, 10.89], [10.222, 1.77, 7.529], [9.781, 5.383, 16.463], [6.016, 10.048, 11.178], [4.976, 5.428, 10.862], [7.6, 8.695, 7.508], [9.259, 0.544, 9.626], [2.43, 9.941, 7.133], [9.883, 4.866, 14.902], [9.886, 2.778, 19.788], [6.336, 7.758, 13.406], [6.213, 5.455, 20.099], [6.321, 9.021, 23.767], [6.323, 4.12, 18.526], [2.928, 8.043, 19.901], [2.823, 9.024, 23.769], [7.864, 5.615, 18.116], [8.52, 8.079, 17.891], [9.958, 9.426, 18.571], [5.173, 5.663, 12.41], [4.567, 6.619, 21.764], [1.122, 5.316, 18.326], [4.296, 0.278, 18.04], [4.566, 2.621, 23.341], [9.819, 6.582, 23.726], [1.069, 9.343, 21.956], [2.819, 3.769, 23.778], [6.977, 1.562, 15.458], [6.317, 1.328, 23.712], [1.129, 0.192, 18.127], [2.82, 10.458, 22.235], [1.062, 1.373, 21.756], [6.321, 10.459, 22.239], [4.565, 1.368, 21.755], [9.854, 8.017, 20.021], [9.821, 10.463, 22.242], [9.821, 9.026, 23.773], [9.725, 5.484, 20.019], [4.57, 9.341, 21.95], [8.07, 1.372, 21.759], [4.571, 7.875, 23.345], [1.069, 1.644, 19.597], [8.105, 1.602, 19.613], [1.067, 2.621, 23.346], [1.479, 2.393, 15.773], [6.314, 3.77, 23.768], [1.146, 6.79, 19.655], [8.076, 6.955, 19.671], [9.805, 4.29, 18.33], [8.072, 7.875, 23.346], [6.308, 7.96, 19.526], [6.318, 5.209, 22.245], [2.818, 5.21, 22.251], [4.572, 6.85, 19.689], [8.03, 3.095, 18.096], [1.07, 7.877, 23.35], [9.817, 1.33, 23.716], [2.754, 2.731, 19.62], [2.793, 0.217, 20.123], [8.457, 0.299, 18.061], [9.819, 5.212, 22.252], [8.073, 6.621, 21.763], [2.78, 9.478, 18.5], [9.873, 0.232, 20.144], [6.35, 0.309, 19.958], [8.07, 4.095, 21.958], [8.073, 9.344, 21.953], [2.931, 5.512, 20.087], [2.82, 6.582, 23.722], [7.339, 8.698, 15.707], [2.815, 1.328, 23.706], [1.069, 4.096, 21.964], [6.323, 6.579, 23.716], [5.37, 2.103, 14.543], [1.118, 8.2, 18.117], [4.565, 4.092, 21.953], [8.068, 2.623, 23.345], [9.817, 3.772, 23.778], [4.562, 1.624, 19.58], [0.881, 2.777, 17.682], [1.065, 6.624, 21.768], [6.336, 2.772, 19.972], [9.384, 1.463, 12.122], [5.153, 9.933, 14.586], [8.942, 1.144, 14.284], [6.413, 9.684, 17.718], [0.926, 0.599, 14.803], [4.5, 5.642, 17.893], [6.36, 5.652, 14.032], [4.704, 3.047, 18.029], [2.811, 4.177, 18.116], [7.37, 8.639, 11.828], [2.846, 10.156, 13.901], [8.121, 6.734, 16.403], [3.36, 1.63, 14.887], [4.354, 8.091, 17.613], [2.798, 5.528, 13.765], [10.234, 3.224, 14.989], [7.666, 9.852, 13.396], [5.308, 4.058, 14.556], [3.56, 6.847, 15.425]]}, "structure_after_r2SCAN": {"cell_angstrom": [10.5, 10.5, 29.0], "elements": "Si O O Si O O Si O O O O O O O O O O O Si Si O Si O O O O Si Si O O Si O O Si Si O Si O Si Si O O O O Si Si O O O O O O O Si Si O O O Si Si Si O O Si O O O Si O O O Si O O O O Hf O O O O Hf O O O O Hf O O O O O O Hf O Hf O O Hf O O O O Hf Hf Hf Hf Hf O Hf Hf Hf Hf O Hf Hf Hf O Hf O O O O Hf O Hf O O O O O O O O O O Hf O O Hf O Hf O O O O O La La O O Sc O Sc Sc La Sc O O La O O O O", "tags": "00100110100011011001000010011011101100100111100001101101110010010111010111121121111211222212122221221222112121112122112211122111221212221122211211111111111111111111", "positions_angstrom": [[9.808, 4.388, 6.018], [6.827, 3.411, 7.811], [8.988, 7.264, 12.079], [0.954, 9.727, 6.465], [6.502, 7.398, 5.469], [5.037, 6.775, 9.814], [2.987, 4.507, 9.193], [2.878, 5.903, 8.373], [8.575, 7.775, 9.761], [0.759, 0.532, 5.479], [5.803, 4.938, 6.021], [9.678, 7.114, 7.473], [6.802, 6.756, 15.474], [3.738, 1.332, 11.599], [9.866, 4.404, 7.632], [3.022, 8.25, 9.391], [9.613, 3.115, 9.916], [4.779, 7.23, 7.306], [6.358, 0.833, 6.453], [9.967, 1.696, 10.609], [8.28, 4.0, 5.623], [10.03, 7.358, 5.91], [0.396, 3.266, 5.525], [7.738, 0.859, 7.352], [6.211, 4.503, 10.142], [0.888, 8.255, 5.784], [6.811, 3.658, 6.215], [9.803, 7.037, 10.752], [2.226, 9.859, 11.263], [4.859, 0.7, 7.169], [10.389, 4.286, 9.156], [2.903, 7.616, 12.148], [3.19, 3.862, 15.334], [3.263, 0.778, 7.603], [5.822, 3.321, 9.105], [3.532, 4.837, 10.723], [3.914, 7.117, 8.649], [10.159, 9.804, 7.487], [5.429, 1.16, 11.361], [6.037, 6.415, 6.664], [4.265, 3.652, 8.63], [0.936, 5.146, 13.269], [5.86, 1.958, 9.975], [1.496, 3.929, 9.172], [5.294, 7.042, 16.066], [0.844, 1.93, 6.33], [7.196, 6.24, 7.823], [6.655, 10.052, 5.472], [10.175, 5.834, 5.343], [1.11, 1.562, 10.579], [10.035, 5.63, 9.985], [2.39, 1.992, 6.893], [0.69, 7.85, 10.574], [2.522, 0.823, 10.631], [7.415, 8.677, 5.866], [5.911, 1.824, 12.756], [8.83, 5.212, 14.161], [3.203, 0.838, 9.185], [9.21, 0.554, 7.999], [8.287, 7.394, 8.241], [7.033, 9.134, 13.949], [6.299, 2.237, 5.608], [8.869, 8.301, 5.222], [2.232, 8.268, 10.85], [10.222, 1.77, 7.529], [10.613, 5.583, 15.782], [5.791, 10.104, 11.16], [5.083, 5.474, 10.783], [7.6, 8.695, 7.508], [9.224, 0.558, 9.629], [2.43, 9.941, 7.133], [10.396, 4.695, 14.399], [10.672, 3.141, 19.236], [6.585, 7.867, 13.0], [7.045, 5.77, 19.408], [7.186, 9.39, 23.087], [7.147, 4.454, 17.799], [3.774, 8.413, 19.259], [3.688, 9.393, 23.089], [8.685, 5.947, 17.455], [9.428, 8.37, 17.2], [10.815, 9.753, 17.854], [5.382, 5.666, 12.311], [5.433, 6.988, 21.085], [1.998, 5.726, 17.608], [5.193, 0.586, 17.424], [5.431, 2.99, 22.661], [10.685, 6.951, 23.046], [1.935, 9.712, 21.276], [3.685, 4.138, 23.098], [7.389, 1.421, 15.344], [7.182, 1.697, 23.032], [2.05, 0.705, 17.312], [3.685, 10.827, 21.555], [1.927, 1.742, 21.076], [7.187, 10.828, 21.559], [5.431, 1.737, 21.075], [10.724, 8.393, 19.338], [10.686, 10.832, 21.562], [10.686, 9.395, 23.094], [10.605, 5.859, 19.35], [5.436, 9.71, 21.27], [8.935, 1.741, 21.08], [5.437, 8.244, 22.665], [1.9, 2.03, 18.98], [8.958, 1.954, 18.913], [1.932, 2.99, 22.666], [2.051, 2.118, 15.503], [7.18, 4.138, 23.088], [2.031, 7.155, 18.981], [8.942, 7.307, 18.99], [10.666, 4.632, 17.71], [8.938, 8.244, 22.666], [7.175, 8.279, 18.868], [7.183, 5.578, 21.565], [3.684, 5.579, 21.571], [5.413, 7.167, 19.031], [8.887, 3.445, 17.428], [1.936, 8.246, 22.671], [10.683, 1.699, 23.036], [3.65, 3.073, 18.914], [3.601, 0.576, 19.444], [9.363, 0.644, 17.32], [10.685, 5.581, 21.572], [8.938, 6.99, 21.084], [3.662, 9.833, 17.856], [10.777, 0.578, 19.426], [7.248, 0.657, 19.281], [8.936, 4.464, 21.279], [8.939, 9.713, 21.273], [3.75, 5.89, 19.458], [3.685, 6.951, 23.042], [8.224, 8.877, 15.043], [3.681, 1.696, 23.027], [1.934, 4.465, 21.284], [7.188, 6.948, 23.036], [5.742, 2.259, 14.716], [2.005, 8.63, 17.422], [5.43, 4.461, 21.274], [8.933, 2.992, 22.666], [10.682, 4.141, 23.098], [5.435, 1.968, 18.895], [1.631, 3.209, 17.24], [1.931, 6.992, 21.088], [7.162, 3.124, 19.251], [9.476, 1.633, 12.094], [5.696, 9.764, 14.599], [9.41, 0.992, 14.197], [7.245, 9.982, 17.045], [1.381, 0.488, 14.453], [5.278, 5.888, 17.281], [6.935, 5.708, 13.642], [5.59, 3.26, 17.198], [3.573, 4.401, 17.346], [7.378, 8.783, 11.43], [3.457, 9.856, 13.662], [8.936, 6.959, 15.733], [3.868, 1.34, 14.891], [5.158, 8.36, 17.059], [3.153, 5.492, 13.519], [10.714, 3.101, 14.781], [7.898, 10.007, 12.86], [6.064, 4.175, 14.464], [4.123, 7.04, 14.994]]}, "run_times": ["melt and quench of 2 cells with the learned potential PET-MAD, 64 runs (164 atoms): 2,180 to 5,998 s each on 4 vCPUs (AMD EPYC, Intel Xeon).", "r²SCAN relaxation, 128 runs (164 atoms): 141 to 934 s each on 16 vCPUs (AMD EPYC, Intel Xeon).", "HSE06 single point, 4 runs (164 atoms): 595 to 769 s each on 16 vCPUs (AMD EPYC, Intel Xeon)."]}